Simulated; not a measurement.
{"series": "Ions by the loss of CO from MH2(CO), in the gas", "what_changes": "the central atom, M", "about": "These values are gathered from the members' own records, and the series may have further members that aren't given here. A pair of members is compared in the methods that have both. The methods disagree on it if two put it in opposite orders, each by more than any stated margin, and it's otherwise too close to tell if one is within that margin. Signs are counted likewise. A percentage is null where the mean size is within the margin. Agreement between methods doesn't show that they're right.", "quantities": [{"quantity": "the threshold at 0 K of dissociative ionisation, in eV", "methods_and_checks": ["A threshold is the least energy that an electron has to bring for the parts at rest, with no barrier or resonance calculated, and a negative one means that the step gives out energy. Single points in PySCF, in a triple-zeta basis with diffuse functions (quadruple zeta for CCSD(T)), on ωB97X-D3(BJ) structures, with a shared spin–orbit shift and, unless the value is vertical, zero-point energy. A member may never have been made. Each ion has the lowest form that any start reached. Other isomers weren't searched for, and may lie lower. The check that follows covers only the members that are marked as within it. On 16 measured thresholds of dissociative ionisation (of halomethanes, three hydrides and three carbonyls), ωB97M-V is off by a mean of 0.25 eV (2.1%), which passes the limit of 3% that was set beforehand, as do its trends."], "members": [{"member": "e⁻ + FeH2(CO) → FeH2⁺ (rearranged) + CO + 2 e⁻", "note": "FeH2⁺ has 1 new H–H contact at a bonding distance (0.79 Å). So this value isn't comparable with an intact ion's. The methods disagree on the spin of FeH2(CO): the triplet is lower in r²SCAN-D4 and B2GP-PLYP-D3(BJ), by up to 0.25 eV. The relaxed FeH2(CO) is taken as the quintet in every method. ωB97M-V is 0.38 eV from CCSD(T) for this value, so the main value is unsure.", "ωB97M-V": 7.97, "PBE0-D3(BJ)": 8.27, "r²SCAN-D4": 8.72, "B2GP-PLYP-D3(BJ)": 7.85, "CCSD(T)": 8.35}, {"member": "e⁻ + RuH2(CO) → RuH2⁺ (rearranged) + CO + 2 e⁻", "note": "RuH2⁺ has 1 new H–H contact at a bonding distance (0.82 Å). So this value isn't comparable with an intact ion's. ωB97M-V is 0.42 eV from CCSD(T) for this value, so the main value is unsure. CCSD(T) is unsure, since its triples move it by 0.78 eV for this value.", "ωB97M-V": 9.51, "PBE0-D3(BJ)": 9.99, "r²SCAN-D4": 10.52, "B2GP-PLYP-D3(BJ)": 10.07, "CCSD(T)": 9.94}, {"member": "e⁻ + BH2(CO) → BH2⁺ + CO + 2 e⁻", "ωB97M-V": 10.44, "PBE0-D3(BJ)": 11.0, "r²SCAN-D4": 11.15, "B2GP-PLYP-D3(BJ)": 10.41, "CCSD(T)": 10.3}, {"member": "e⁻ + SiH2(CO) → SiH2⁺ + CO + 2 e⁻", "ωB97M-V": 9.99, "PBE0-D3(BJ)": 10.28, "r²SCAN-D4": 10.38, "B2GP-PLYP-D3(BJ)": 9.95, "CCSD(T)": 10.03}, {"member": "e⁻ + GeH2(CO) → GeH2⁺ (as loosely held pieces) + CO + 2 e⁻", "note": "GeH2⁺ has 2 stretched or broken Ge–H bonds (2.19 Å) and 1 new H–H contact at a bonding distance (0.77 Å). Without the long bonds, its pieces are Ge (Hirshfeld charge +0.82) and H2 (Hirshfeld charge +0.18). So this value isn't comparable with an intact ion's.", "ωB97M-V": 9.35, "PBE0-D3(BJ)": 9.72, "r²SCAN-D4": 9.95, "B2GP-PLYP-D3(BJ)": 9.47, "CCSD(T)": 9.51}, {"member": "e⁻ + SnH2(CO) → SnH2⁺ (as loosely held pieces) + CO + 2 e⁻", "note": "SnH2⁺ has 2 stretched or broken Sn–H bonds (2.47 Å) and 1 new H–H contact at a bonding distance (0.76 Å). Without the long bonds, its pieces are Sn (Hirshfeld charge +0.86) and H2 (Hirshfeld charge +0.14). So this value isn't comparable with an intact ion's.", "ωB97M-V": 8.1, "PBE0-D3(BJ)": 8.29, "r²SCAN-D4": 8.44, "B2GP-PLYP-D3(BJ)": 8.07, "CCSD(T)": 8.13}], "agreement": {"margin": 0.05, "all methods": {"on_each_member's_sign": {"agree": 6, "disagree": 0}, "on_each_pair's_order": {"agree": 13, "disagree": 2}}, "PBE0-D3(BJ) against ωB97M-V": {"on_each_member's_sign": {"agree": 6, "disagree": 0}, "on_each_pair's_order": {"agree": 14, "disagree": 0, "too_close_to_tell": 1}, "mean_difference": 0.365, "mean_absolute_difference_as_percent_of_the_mean_size": 4.0, "mean_absolute_difference_in_changes_between_members_as_percent_of_their_mean_size": 13.7}, "r²SCAN-D4 against ωB97M-V": {"on_each_member's_sign": {"agree": 6, "disagree": 0}, "on_each_pair's_order": {"agree": 13, "disagree": 2}, "mean_difference": 0.633, "mean_absolute_difference_as_percent_of_the_mean_size": 6.9, "mean_absolute_difference_in_changes_between_members_as_percent_of_their_mean_size": 25.0}, "B2GP-PLYP-D3(BJ) against ωB97M-V": {"on_each_member's_sign": {"agree": 6, "disagree": 0}, "on_each_pair's_order": {"agree": 14, "disagree": 1}, "mean_difference": 0.0767, "mean_absolute_difference_as_percent_of_the_mean_size": 1.6, "mean_absolute_difference_in_changes_between_members_as_percent_of_their_mean_size": 21.3}, "CCSD(T) against ωB97M-V": {"on_each_member's_sign": {"agree": 6, "disagree": 0}, "on_each_pair's_order": {"agree": 14, "disagree": 1}, "mean_difference": 0.15, "mean_absolute_difference_as_percent_of_the_mean_size": 2.1, "mean_absolute_difference_in_changes_between_members_as_percent_of_their_mean_size": 22.1}}}, {"quantity": "the threshold at 0 K of dissociative attachment, with the electron on what remains, in eV", "methods_and_checks": ["A threshold is the least energy that an electron has to bring for the parts at rest, with no barrier or resonance calculated, and a negative one means that the step gives out energy. Single points in PySCF, in a triple-zeta basis with diffuse functions (quadruple zeta for CCSD(T)), on ωB97X-D3(BJ) structures, with a shared spin–orbit shift and, unless the value is vertical, zero-point energy. A member may never have been made. Each ion has the lowest form that any start reached. Other isomers weren't searched for, and may lie lower. Thresholds of attachment aren't checked against measurements."], "members": [{"member": "e⁻ + FeH2(CO) → FeH2⁻ + CO", "note": "The methods disagree on the spin of FeH2(CO): the triplet is lower in r²SCAN-D4 and B2GP-PLYP-D3(BJ), by up to 0.25 eV. The relaxed FeH2(CO) is taken as the quintet in every method. In the reference determinant of B2GP-PLYP-D3(BJ), FeH2⁻ is a mixture of spins (⟨S²⟩ is 4.29, against 3.75 for a pure quartet), which makes B2GP-PLYP-D3(BJ) less sure.", "ωB97M-V": -0.72, "PBE0-D3(BJ)": -0.44, "r²SCAN-D4": -0.34, "B2GP-PLYP-D3(BJ)": -0.32, "CCSD(T)": -0.48}, {"member": "e⁻ + RuH2(CO) → RuH2⁻ + CO", "ωB97M-V": 1.14, "PBE0-D3(BJ)": 1.67, "r²SCAN-D4": 1.98, "B2GP-PLYP-D3(BJ)": 1.74, "CCSD(T)": 1.45}, {"member": "e⁻ + BH2(CO) → BH2⁻ + CO", "note": "The singlet of BH2⁻ lies too close to its triplet to be sure of its spin.", "ωB97M-V": 2.01, "PBE0-D3(BJ)": 2.16, "r²SCAN-D4": 2.12, "B2GP-PLYP-D3(BJ)": 2.06, "CCSD(T)": 1.83}, {"member": "e⁻ + SiH2(CO) → SiH2⁻ + CO", "ωB97M-V": -0.03, "PBE0-D3(BJ)": 0.11, "r²SCAN-D4": 0.13, "B2GP-PLYP-D3(BJ)": 0.02, "CCSD(T)": -0.14}, {"member": "e⁻ + GeH2(CO) → GeH2⁻ + CO", "ωB97M-V": -0.4, "PBE0-D3(BJ)": -0.24, "r²SCAN-D4": -0.24, "B2GP-PLYP-D3(BJ)": -0.29, "CCSD(T)": -0.44}, {"member": "e⁻ + SnH2(CO) → SnH2⁻ + CO", "ωB97M-V": -0.75, "PBE0-D3(BJ)": -0.69, "r²SCAN-D4": -0.73, "B2GP-PLYP-D3(BJ)": -0.67, "CCSD(T)": -0.79}], "agreement": {"margin": 0.05, "all methods": {"on_each_member's_sign": {"agree": 5, "disagree": 1}, "on_each_pair's_order": {"agree": 13, "disagree": 0, "too_close_to_tell": 2}}, "PBE0-D3(BJ) against ωB97M-V": {"on_each_member's_sign": {"agree": 5, "disagree": 0, "too_close_to_tell": 1}, "on_each_pair's_order": {"agree": 14, "disagree": 0, "too_close_to_tell": 1}, "mean_difference": 0.22, "mean_absolute_difference_as_percent_of_the_mean_size": 26.1, "mean_absolute_difference_in_changes_between_members_as_percent_of_their_mean_size": 14.1}, "r²SCAN-D4 against ωB97M-V": {"on_each_member's_sign": {"agree": 5, "disagree": 0, "too_close_to_tell": 1}, "on_each_pair's_order": {"agree": 14, "disagree": 0, "too_close_to_tell": 1}, "mean_difference": 0.278, "mean_absolute_difference_as_percent_of_the_mean_size": 33.1, "mean_absolute_difference_in_changes_between_members_as_percent_of_their_mean_size": 24.9}, "B2GP-PLYP-D3(BJ) against ωB97M-V": {"on_each_member's_sign": {"agree": 5, "disagree": 0, "too_close_to_tell": 1}, "on_each_pair's_order": {"agree": 13, "disagree": 0, "too_close_to_tell": 2}, "mean_difference": 0.215, "mean_absolute_difference_as_percent_of_the_mean_size": 25.5, "mean_absolute_difference_in_changes_between_members_as_percent_of_their_mean_size": 19.4}, "CCSD(T) against ωB97M-V": {"on_each_member's_sign": {"agree": 5, "disagree": 0, "too_close_to_tell": 1}, "on_each_pair's_order": {"agree": 13, "disagree": 0, "too_close_to_tell": 2}, "mean_difference": 0.03, "mean_absolute_difference_as_percent_of_the_mean_size": 18.2, "mean_absolute_difference_in_changes_between_members_as_percent_of_their_mean_size": 17.7}}}]}